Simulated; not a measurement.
{"formula": "CaAuAs", "space_group": "P6_3/mmc", "property": "surface energy and work function", "of": {"face": "(1 0 -1 1)", "termination": "half a plane of Ca, with Au at 0.29 Å beneath it as cut"}, "method": {"name": "r²SCAN on a slab", "program": "dft", "known_error": "In our r²SCAN tests, work functions were 0.2 eV too low on average and up to 0.7 (37 faces of 16 crystals), and five elements' mean surface energies within 21% of measurement; compounds' are untested."}, "notes": ["The surface stress is rough: in our test on one face of a metal, it went from 0.8 to 1.9 N/m with the mesh and the thickness.", "The cut leaves half of one plane on each side, and a face that ends in a whole plane can have very different values.", "The cut breaks 18.0 Ca–Au (3.23 Å), 12.8 Ca–As (3.23 Å) and 5.1 Au–As (2.55 Å) bonds per nm², for the two new faces together.", "The slab is bare and stoichiometric. A learned potential (PET-OMat) chose its cut and starting positions, from which r²SCAN relaxed it. A reconstruction may have been missed, and no other thickness was tried.", "The values leave out spin–orbit coupling."], "caution": "Some of these results are doubtful; see the notes after them.", "structure": {"cell": {"a": 4.411, "c": 7.966}, "sites": [["Ca", "2a", 0, 0, 0], ["Au", "2c", "1/3", "2/3", 0.25], ["As", "2d", "1/3", "2/3", 0.75]], "relaxed_in": "r²SCAN", "starting_structure": "a calculated one from the Materials Project", "slab": {"atoms": 60, "thickness_A": 17.2, "surface_cell": {"a": 8.82, "b": 9.11, "gamma": 76.0}}}, "values": {"surface_energy_J_per_m2": 0.7, "work_function_eV": 3.02, "tensile_surface_stress_averaged_over_directions_N_per_m": 0.6, "outer_atoms_move_out_from_slab_middle_A": {"Ca": -0.55}}, "ground_state": {"method": "r²SCAN", "program": "dft", "energy_above_hull_meV_per_atom": 0, "magnetic_order": "none"}, "notes_on_the_results": {"notes": ["Relaxing forms new Au–As bonds of 2.52 Å in place of severed ones.", "It moves Au atoms by up to 2.0 Å, so the values are of a face that has rearranged, and may no longer end as it was cut."]}, "run_times": {"this_property": ["The learned potential PET-OMat, first guess at the structure, which DFT may not use (6 atoms): 7 s on 4 vCPUs (Intel Xeon).", "The learned potential PET-OMat, screening and relaxations of candidate slabs, 3 runs (at most 112 atoms): from 33 s (1 face) to 7.3 min (13 faces) on 16 vCPUs (AMD EPYC), summing to 8.7 min.", "r²SCAN relaxation in a fixed cell, 3 runs (cell with vacuum, 6 steps): from 65 s (24 atoms, 45 k-points) to 2.7 min (60 atoms, 20 k-points) on 16 vCPUs (AMD EPYC), summing to 5.0 min.", "r²SCAN single point, 5 runs: from 26 s (12 atoms, 936 k-points) to 2.3 min (60 atoms, 42 k-points, cell with vacuum) on 16 vCPUs (AMD EPYC), summing to 5.0 min.", "r²SCAN single point (6 atoms, 1,560 k-points): 69 s on 4 vCPUs (AMD EPYC).", "Together these used 5.1 vCPU-hours.", "These runs were for 3 cuts of its faces together."]}}